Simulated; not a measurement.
{"formula": "LaC6N9", "space_group": "Cmcm", "property": "surface energy and band edges", "of": {"face": "(0 1 0)", "termination": "N, with 2 C at 0.66 Å beneath it as cut"}, "method": {"name": "r²SCAN on a slab, with HSE06 for the band edges that are marked so", "program": "dft", "known_error": "In our tests on ten faces, ionisation energies were on average 0.4 eV off in HSE06 and 0.8 in r²SCAN, and up to 1.1 and 1.7 too low (MgO), and seven faces' affinities 0.3 and 0.4 eV off on average, and up to 0.9 and 1.2; the surface energy is untested."}, "notes": ["The band edges are the crystal's own, and leave out the face's states in the gap.", "The cut breaks 2.4 La–N (2.85 Å) bonds per nm², for the two new faces together.", "The slab is bare and stoichiometric. A learned potential (PET-OMat) chose its cut and starting positions, from which r²SCAN relaxed it, with its middle held. A reconstruction may have been missed.", "The remaining notes are on the crystal's structure and ground state.", "The gap in r²SCAN is typically 20 to 30% too narrow, by our tests."], "caution": "Some of these results are doubtful; see the notes after them.", "structure": {"cell": {"a": 7.965, "b": 11.714, "c": 10.372}, "sites": [["La", "4c", 0, 0.2131, 0.25], ["C", "8g", 0.1408, 0.9137, 0.25], ["C", "16h", 0.1418, 0.3556, 0.5497], ["N", "4c", 0, 0.9696, 0.25], ["N", "8f", 0, 0.3412, 0.0098], ["N", "8g", 0.2284, 0.3692, 0.25], ["N", "16h", 0.225, 0.1349, 0.0949]], "relaxed_in": "r²SCAN", "starting_structure": "a calculated one from the Materials Project", "slab": {"atoms": 96, "thickness_A": 17.6, "surface_cell": {"a": 7.97, "b": 10.37, "gamma": 90.0}}}, "values": {"surface_energy_J_per_m2": 0.078, "ionisation_energy_eV": 7.17, "electron_affinity_eV": 3.05, "ionisation_energy_hse06_eV": 7.73, "electron_affinity_hse06_eV": 2.71, "gap_at_face_eV": 3.91, "filled_surface_states_above_valence_top_eV": 0.21, "tensile_surface_stress_averaged_over_directions_N_per_m": 0.2, "outer_atoms_move_out_from_slab_middle_A": {"N": -0.08}}, "ground_state": {"method": "r²SCAN", "program": "dft", "energy_above_hull_meV_per_atom": 279, "magnetic_order": "none"}, "notes_on_the_results": {"notes": ["The face is weakly bound and r²SCAN lacks long-range dispersion forces, so its surface energy may be too low."]}, "run_times": {"this_property": ["The learned potential PET-OMat, first guess at the structure, which DFT may not use (32 atoms): 13 s on 4 vCPUs (AMD EPYC).", "The learned potential PET-OMat, screening and relaxations of candidate slabs, 3 runs (at most 128 atoms): from 4.3 min (1 face) to 22 min (13 faces) on 16 vCPUs (AMD EPYC), summing to 31 min.", "r²SCAN relaxation in a fixed cell, 6 runs (cell with vacuum): from 18 s (32 atoms, 9 k-points, 10 steps) to 1.7 min (128 atoms, 9 k-points, 11 steps) on 16 vCPUs (AMD EPYC), summing to 4.7 min.", "r²SCAN single point, 5 runs (32 atoms): from 10 s (3×3×3 k-mesh) to 18 s (45 k-points) on 4 vCPUs (AMD EPYC), summing to 68 s.", "r²SCAN single point, 7 runs (cell with vacuum): from 11 s (64 atoms, 4 k-points) to 39 s (128 atoms, 9 k-points) on 16 vCPUs (AMD EPYC), summing to 2.6 min.", "r²SCAN single point with band energies, 3 runs (cell with vacuum): from 22 s (64 atoms, 9 k-points, bands at 13 k-points) to 85 s (128 atoms, 9 k-points, bands at 15 k-points) on 16 vCPUs (AMD EPYC), summing to 2.7 min.", "r²SCAN single point with band energies, 2 runs (32 atoms, bands at 1 k-point): 11 s (16 k-points) and 11 s (18 k-points) on 4 vCPUs (AMD EPYC).", "HSE06 single point with band energies (32 atoms, 16 k-points, bands at 3 k-points): 19 s on 16 vCPUs (AMD EPYC).", "HSE06 single point, 3 runs (cell with vacuum): from 18 s (32 atoms, 4 k-points) to 72 s (96 atoms, 2 k-points) on 16 vCPUs (AMD EPYC), summing to 2.5 min.", "Together these used 12 vCPU-hours.", "These runs were for 3 cuts of its faces together."]}}